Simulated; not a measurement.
{"formula": "K2PbZn2Se4", "space_group": "C2/m", "property": "effective masses", "method": {"name": "r²SCAN+rVV10 without spin–orbit coupling or phonons, as the bare bands' conductivity masses, averaged over each edge's carriers at 300 K", "program": "The DFT code and BoltzTraP2 26.3.1", "known_error": "Without spin–orbit coupling, masses in compounds of Tl, Pb, Bi, Po or At can be far off, and in our tests on two lead chalcogenides were about four times the measured ones or more."}, "notes": ["A carrier's mass is the harmonic mean over directions.", "The distance to the next band is the least at one k-point, among the states within 0.1 eV of the edge.", "Spin–orbit coupling on its heavy atoms can change the masses markedly.", "Coordinates of k are in the reciprocal axes of the conventional cell.", "The remaining notes are on the crystal's structure and ground state.", "Without spin–orbit coupling, the gap in r²SCAN+rVV10 of a compound of Pb, Bi or Po can be far wider than the real one, as it is in PbTe and Bi₂Te₃.", "With spin–orbit coupling a gap in r²SCAN+rVV10 is usually too narrow, so it needn't be nearer the real one than the gap without."], "structure": {"cell": {"a": 16.009, "b": 4.138, "c": 7.929, "beta": 111.03}, "sites": [["K", "4i", 0.1251, 0, 0.5381], ["Pb", "2a", 0, 0, 0], ["Zn", "4i", 0.3269, 0, 0.0224], ["Se", "4i", 0.2105, 0, 0.1768], ["Se", "4i", 0.472, 0, 0.2534]], "relaxed_in": "r²SCAN+rVV10", "starting_structure": "a calculated one from the Alexandria database"}, "values": {"electron_mass_mₑ": 0.44, "electron_masses_by_direction_mₑ": {"at 8° from a": 0.22, "along b": 0.56, "at 8° from the normal to the ab plane": 2.1}, "electron_density_of_states_mass_mₑ": 1.2, "effective_density_of_conduction_states_at_300_K_per_cm3": 3.3e+19, "conduction_bottom_at": "zone-boundary point k = (0, 0, 0.5)", "distance_to_the_next_conduction_band_eV": 0.04, "hole_mass_mₑ": 0.84, "hole_masses_by_direction_mₑ": {"along b": 0.46, "along c": 0.75, "normal to the bc plane": 13}, "hole_density_of_states_mass_mₑ": 3.0, "effective_density_of_valence_states_at_300_K_per_cm3": 1.3e+20, "valence_top_at": "near k = (0.57, 0.16, −0.54)", "distance_to_the_next_valence_band_eV": 0.85}, "ground_state": {"method": "r²SCAN+rVV10", "program": "dft", "energy_above_hull_meV_per_atom": 23, "magnetic_order": "none"}, "run_times": {"this_property": ["r²SCAN+rVV10 single point with band energies, 5 runs (9 atoms, 48 k-points): from 7 s (bands at 69 k-points) to 20 s (bands at 274 k-points) on 16 vCPUs, summing to 67 s.", "r²SCAN+rVV10 single point with band energies (9 atoms, 48 k-points, bands at 2 k-points): 13 s on 4 vCPUs (Intel Xeon).", "BoltzTraP2, band interpolation and Boltzmann transport (9 atoms, 3 bands, 567 irreducible k-points): 5 s on 4 vCPUs (Intel Xeon).", "Together these used 19 vCPU-minutes."]}}